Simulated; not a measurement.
{"formula": "Sr3Ta2O8", "space_group": "C2/c", "property": "large polarons", "method": {"name": "r²SCAN, by Fröhlich's model and Feynman's solution of it, from the band masses, the Born charges and the vibrations at Γ", "program": "dft", "known_error": "In our tests on six simple semiconductors and halides, the electrons' coupling lay within 20% of the value that follows from measurements in five (listed by Devreese, arXiv:cond-mat/0004497) and was half of it in CuCl (whose measured phonon we took from memory), and holes, edges of d or f bands and compounds of Pb, Bi or Po weren't tested."}, "notes": ["Spin–orbit coupling is left out. Where an edge is made of the levels of Ta, other than s levels, it can change that carrier's mass severalfold, and the other values change with the mass.", "Masses are in electron masses, at the polar phonons' energy from each band edge, and α is the Fröhlich coupling. The model leaves out short-range forces, which can trap a carrier whatever its α.", "Here k is in the reciprocal vectors of the cell that is given.", "The remaining notes are on the crystal's structure and ground state.", "In a wide-gap oxide of Ti, V, Nb, Ta, Mo or W, the gap in r²SCAN is typically 0 to 15% below the measured edge of absorption, by our tests."], "caution": "Some of these results are doubtful; see the notes after them.", "structure": {"cell": {"a": 9.883, "b": 9.081, "c": 9.608, "beta": 112.71}, "sites": [["Sr", "4e", 0, 0.2392, 0.25], ["Sr", "8f", 0.1845, 0.0535, 0.0028], ["Ta", "8f", 0.0669, 0.3571, 0.6227], ["O", "8f", -0.0468, 0.4498, 0.0867], ["O", "8f", 0.0554, 0.1774, 0.521], ["O", "8f", 0.1199, 0.2914, 0.846], ["O", "8f", 0.231, 0.0882, 0.2969]], "relaxed_in": "r²SCAN", "starting_structure": "a calculated one from the Materials Project"}, "values": {"electron_frohlich_coupling": 4.43, "electron_polaron_binding_meV": 301, "electron_polaron_mass_m_e": 9.9, "hole_frohlich_coupling": 8.5, "hole_polaron_binding_meV": null, "hole_polaron_mass_m_e": null, "mean_longitudinal_polar_phonon_meV": 64}, "ground_state": {"method": "r²SCAN", "program": "dft", "energy_above_hull_meV_per_atom": 68, "magnetic_order": "none"}, "notes_on_the_results": {"notes": ["ε∞ is 3.51 and ε₀ is 10.6, and 1/ε∞ − 1/ε₀, as a mean over directions, is 0.189. The longitudinal polar modes that screen most lie between 34 and 94 meV.", "Electrons, at a point near k = (0, 0.43, 0): the conductivity mass is 3.2, and α uses ⟨√m⟩² = 2.5. Summed over the polar modes, α is 4.43, and with a mean phonon of 64 meV the length √(ħ/2mω) is 4.9 Å. The polaron is bound by 301 meV, and its mass is 9.9. So heavy a carrier, with so short a length, may really be a small polaron, which this model doesn't describe.", "Holes, at Γ: the conductivity mass is 8.3, and α uses ⟨√m⟩² = 9.2. Summed over the polar modes, α is 8.50, and with a mean phonon of 64 meV the length √(ħ/2mω) is 2.5 Å. The polaron is bound by 677 meV, and its mass is 770. With the band's anisotropy, the coupling adds to the polaron's mass, to first order, as α = 12.23 would in a round band. By direction and band, the masses run from about 2.7 to 80 or more, so one mass stands for them only roughly. The polaron's binding and mass count as no value, since so strongly coupled a carrier may well trap itself and hop, which a large polaron's model doesn't describe. Many carriers would lie further from the edge than the band was followed, so the conductivity mass and the polaron's mass are rough.", "Each band within 0.12 eV of an edge is calculated out to 0.4 Å⁻¹ from it, and interpolated smoothly between the calculated directions. The conductivity mass is from the carriers' mean squared speed in those bands, by Boltzmann's weights. Their kT is set to two fifths of the phonons' energy, so that a parabolic band's current would be carried at that energy.", "For the coupling and the range of masses, a band is taken as a parabola in each direction, which understates α and the polaron's mass where it flattens further out. Where it doesn't reach the phonons' energy, the parabola is fitted where it comes nearest to that, and is rough. In the coupling, a split-off band counts by its Boltzmann factor at 300 K, or is left out if it's over 0.04 eV away and flat in some direction. A polaron's mass is the conductivity mass times the factor that Feynman's whole solution gives for the ellipsoid that best fits its band.", "The remaining notes are on the crystal's structure and ground state.", "The crystal's relaxation moved far from the starting structure."]}, "run_times": {"this_property": ["r²SCAN DFPT Γ-point phonons, permittivity and Born charges with their ground state (26 atoms, 30 k-points, further k-points of its own for the field's response): 53 s on 16 vCPUs (AMD EPYC).", "r²SCAN single point with band energies, 2 runs (26 atoms, 30 k-points): 36 s (bands at 105 k-points) and 40 s (bands at 197 k-points) on 16 vCPUs (Intel Xeon).", "r²SCAN single point with band energies (26 atoms, 30 k-points, bands at 1 k-point): 20 s on 4 vCPUs (Intel Xeon).", "Together these used 36 vCPU-minutes."]}}